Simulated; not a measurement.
{"formula": "Ca4PdGa3", "space_group": "Pmm2", "property": "plasma frequency and Fermi velocity", "method": {"name": "r²SCAN", "program": "The DFT code and BoltzTraP2 26.3.1", "known_error": "In our tests on 28 metals, its plasma frequencies missed the measured ones by 13% in the median and were mostly too high, most of all in the magnets Fe and FeSn, at 1.7 and 2.6 times the measured."}, "notes": ["BoltzTraP2 interpolated the bands from 1200 irreducible k-points. The sums over the Fermi surface are at 300 K, without spin–orbit coupling. The plasma frequency is Drude's, unscreened. All electrons are taken to have one mean free path λ, which isn't calculated. Correlations that make electrons heavier are left out."], "values": {"plasma_frequency_eV": 3.41, "rms_fermi_velocity_1e5_m_per_s": 4.65, "resistivity_times_mean_free_path_1e-16_ohm_m2": 21.5, "lowest_plasma_frequency_eV": 1.77, "highest_plasma_frequency_eV": 4.55, "resistivity_times_mean_free_path_along_best_axis_1e-16_ohm_m2": 13.0, "resistivity_times_mean_free_path_along_worst_axis_1e-16_ohm_m2": 57.9}, "structure": {"cell": {"a": 4.231, "b": 4.333, "c": 11.168}, "sites": [["Ca", "1a", 0, 0, 0], ["Ca", "1b", 0, 0.5, 0.2911], ["Ca", "1c", 0.5, 0, 0.5081], ["Ca", "1d", 0.5, 0.5, 0.7905], ["Pd", "1a", 0, 0, 0.7046], ["Ga", "1b", 0, 0.5, 0.5888], ["Ga", "1c", 0.5, 0, 0.2153], ["Ga", "1d", 0.5, 0.5, 0.0783]], "relaxed_in": "r²SCAN", "starting_structure": "a calculated one from the Alexandria database"}, "ground_state": {"method": "r²SCAN", "program": "dft", "energy_above_hull_meV_per_atom": 26, "magnetic_order": "none"}, "notes_on_the_results": {"notes": ["The plasma frequency is 4.55 eV along a, 3.33 along b and 1.77 along c, with a root mean square of 3.41. On their own k-mesh, these sums have 0.53 states per eV and atom at the Fermi level.", "The resistivity times λ is 13.0 × 10⁻¹⁶ Ω m² along a, 21.9 along b and 57.9 along c, with a harmonic mean of 21.5."]}, "run_times": {"this_property": ["r²SCAN single point with band energies (8 atoms, 240 k-points, bands at 72 k-points): 28 s on 4 vCPUs (AMD EPYC).", "r²SCAN single point with band energies, 6 runs (8 atoms, 240 k-points): from 12 s (bands at 180 k-points) to 34 s (bands at 1,200 k-points) on 16 vCPUs (AMD EPYC), summing to 2.0 min.", "BoltzTraP2, band interpolation and Boltzmann transport, 4 runs (8 atoms): from 3 s (7 bands, 72 irreducible k-points) to 14 s (8 bands, 1,200 irreducible k-points) on 4 vCPUs (AMD EPYC), summing to 26 s.", "Together these used 36 vCPU-minutes."]}}